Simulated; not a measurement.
{"formula": "Cs4Ge(P2Se6)2", "space_group": "Pca2_1", "property": "relaxed structure and ground state", "method": {"name": "r²SCAN+D3", "program": "dft", "in_general": "The crystal is relaxed with density functional theory in a plane-wave PAW code, using r²SCAN+D3, with spin. That is r²SCAN, a meta-GGA functional, with the D3(BJ) correction for dispersion forces. DFT starts from a learned potential's guess (PET-MAD or PET-OMat) where that lies near the starting structure, and from the starting structure too where the guess goes far. A few collinear magnetic orders are tried wherever a moment survives, and the relaxation keeps the starting symmetry unless such an order lowers it. All this is at 0 K, for perfectly ordered crystals, without zero-point energy, spin–orbit coupling or a Hubbard U. D3 adds an attraction between pairs of atoms, whose strength goes by their elements and their numbers of neighbours. It is used with Becke–Johnson damping and without its three-body term. D4 has one, but its pair terms differ too, since they depend on charges and have other fitted numbers. In the binding between layers, chains or molecules, that difference outweighed the triples in about half of 38 crystals that we compared. For some elements the pairs' strength can change abruptly with the number of neighbours, which put steps of up to 75 meV per atom in the energies of their measured crystals as we scaled the cells. Such steps turned up with Cr, Mn, Fe, Co, Ni, Ge, Mo, Tc, Ru, Pd, In, Sn, W, Re, Tl and Pb, though seldom with some of them."}, "notes": ["The dispersion term of r²SCAN+D3 can change abruptly with an atom's number of neighbours. As we scaled measured crystals' cells, this put steps of up to 5 meV per atom in the energies of some with Ge. We didn't check this crystal or its elements' references for such a step. One could make its cell and energy wrong."], "values": {"volume_Å3_per_atom": 32.05, "density_g_per_cm3": 4.13, "formation_energy_eV_per_atom": -0.69, "band_gap_eV": 1.63, "least_direct_gap_eV": 1.63, "magnetic_order": "none"}, "structure": {"cell": {"a": 14.34, "b": 7.61, "c": 24.67}, "sites": [["Cs", "4a", 0.0356, 0.2329, 0], ["Cs", "4a", 0.1234, 0.2729, 0.3925], ["Cs", "4a", 0.1733, 0.6834, 0.1257], ["Cs", "4a", 0.1797, 0.7153, 0.7656], ["Ge", "4a", 0.0776, 0.1671, 0.6918], ["P", "4a", 0.0462, 0.728, 0.3036], ["P", "4a", 0.0997, 0.2241, 0.8371], ["P", "4a", 0.1071, 0.335, 0.5568], ["P", "4a", 0.2064, 0.1118, 0.5769], ["Se", "4a", 0.0161, 0.7549, 0.0167], ["Se", "4a", 0.0549, 0.9453, 0.2383], ["Se", "4a", 0.0584, 0.4811, 0.2617], ["Se", "4a", 0.0694, 0.4374, 0.6427], ["Se", "4a", 0.105, 0.9392, 0.6285], ["Se", "4a", 0.1046, 0.9771, 0.8774], ["Se", "4a", 0.1348, 0.454, 0.8824], ["Se", "4a", 0.1405, 0.7831, 0.3677], ["Se", "4a", 0.183, 0.1969, 0.1291], ["Se", "4a", 0.1871, 0.5339, 0.5177], ["Se", "4a", 0.1931, 0.2193, 0.7591], ["Se", "4a", 0.2383, 0.9846, 0.5028]], "relaxed_in": "r²SCAN+D3", "starting_structure": "a measured one from the Crystallography Open Database", "before_relaxation": {"space_group": "Pca2_1", "cell": {"a": 14.327, "b": 7.62, "c": 24.63}, "sites": [["Cs", "4a", 0.0363, 0.2344, 0], ["Cs", "4a", 0.1244, 0.2697, 0.3919], ["Cs", "4a", 0.1746, 0.6824, 0.1248], ["Cs", "4a", 0.1786, 0.7171, 0.7658], ["Ge", "4a", 0.0769, 0.171, 0.6918], ["P", "4a", 0.0463, 0.7279, 0.3031], ["P", "4a", 0.0986, 0.227, 0.8364], ["P", "4a", 0.107, 0.3333, 0.557], ["P", "4a", 0.2048, 0.1121, 0.5775], ["Se", "4a", 0.016, 0.7567, 0.0166], ["Se", "4a", 0.0549, 0.942, 0.2383], ["Se", "4a", 0.0585, 0.4813, 0.2611], ["Se", "4a", 0.0685, 0.4373, 0.6419], ["Se", "4a", 0.1035, 0.9426, 0.6289], ["Se", "4a", 0.1048, 0.9812, 0.8769], ["Se", "4a", 0.1333, 0.4567, 0.8819], ["Se", "4a", 0.1405, 0.7816, 0.3674], ["Se", "4a", 0.1859, 0.1972, 0.1306], ["Se", "4a", 0.1874, 0.5293, 0.5173], ["Se", "4a", 0.1914, 0.2223, 0.7592], ["Se", "4a", 0.2369, 0.982, 0.5041]]}}, "measured": ["The calculation began from the structure of COD 4119043 (Morris et al., Journal of the American Chemical Society, 2012, doi:10.1021/ja309386e)."], "notes_on_the_results": {"notes": ["Relaxed Cs₄Ge(P₂Se₆)₂: space group Pca2_1, 84 atoms in the primitive cell, 32.05 Å³ per atom, 4.13 g/cm³", "Neighbours: Cs1 and Cs2 have 10 Se at 3.64 to 4.26 Å [2 more Se at 4.52 to 4.65 Å]. Cs3 has 10 Se at 3.52 to 4.16 Å, 1 Cs at 4.05 Å and 1 Ge at 4.11 Å [1 more Se at 4.92 Å]. Cs4 has 11 Se at 3.56 to 4.29 Å, 1 Cs at 4.05 Å and 1 Ge at 4.16 Å. Ge has 4 Se (1 at 2.37, 2 at 2.38 and 1 at 2.39 Å) [GeSe₄ tetrahedron, angles 101 to 121°]. P1, P2, P3 and P4 have 3 Se at 2.12 to 2.34 Å and 1 P at 2.27 to 2.28 Å. Se1, Se3, Se8 and Se12 have 1 P at 2.12 to 2.15 Å and 4 Cs at 3.55 to 4.26 Å. Se2, Se4, Se5 and Se11 have 1 P at 2.31 to 2.34 Å, 1 Ge at 2.37 to 2.39 Å (P–Se–Ge 92 to 100°) and 3 Cs at 3.62 to 4.29 Å. Se6, Se9 and Se10 have 1 P at 2.13 to 2.14 Å and 3 Cs at 3.52 to 3.91 Å. Se7 has 1 P at 2.14 Å and 4 Cs (3 at 3.56 to 3.74 and 1 at 4.25 Å). The shortest Cs–P distance is 3.88 Å.", "Formation energy: −0.690 eV per atom, from bcc Cs (space group Im-3m), Ge (space group Fd-3m), black P (space group Cmce; measured enthalpies usually start from red P or else from white P, which lies higher) and trigonal Se (space group P3_121).", "Magnetism: no moments survive from a start with parallel spins.", "Band gap (r²SCAN+D3): 1.63 eV, direct, at Γ."]}, "run_times": {"this_calculation": ["The learned potential PET-MAD, first guess at the structure, which DFT may not use (84 atoms): 18 s on 4 vCPUs (Intel Xeon).", "r²SCAN+D3 single point, 2 runs (84 atoms): 82 s (6 k-points, spin-polarised) and 2.1 min (16 k-points) on 16 vCPUs.", "r²SCAN+D3 relaxation (84 atoms, 6 k-points, 7 steps): 4.8 min on 16 vCPUs (Intel Xeon).", "r²SCAN+D3 single point with band energies, 2 runs (84 atoms, 6 k-points): 2.6 min (bands at 21 k-points) and 4.9 min (bands at 48 k-points) on 16 vCPUs (AMD EPYC).", "s-dftd3, D3 dispersion energies at several volumes (84 atoms): 1 s on 4 vCPUs (Intel Xeon).", "Together these used 4.2 vCPU-hours."]}}